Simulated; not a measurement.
{"material": "amorphous B₄₆Si₄₀C₁₄ at 2.492 g/cm³", "family": "covalent amorphous films", "design": {"base": "B", "second": "C", "second_percent": 14, "third": "Si", "third_percent": 40, "fourth": null, "fourth_percent": 0, "packing": 102}, "nominal_atomic_percent": {"B": 46.0, "C": 14.0, "Si": 40.0}, "method": "One cell of this glass, which learned potentials quenched from the melt and DFT then relaxed. One cell's values scatter about the glass's. Springs hindered gas molecules from forming while it was hot, and where there is Si they also hinder any O from bonding to C or H. The density is an input. So fast a quench leaves far more dangling bonds than a real film has, and the composition may really crystallise or unmix. VASP then calculated the cells in r²SCAN+rVV10 at one k-point, without spin. A cell counts as relaxed if no force is over 0.15 eV/Å. A learned potential proposes how the ions follow a strain or a field, and directions in which it slides are pinned. That can leave one cell's modulus a fifth too high. The moduli are Voigt's averages, an upper bound. Neighbours are counted within 0.4 Å of the sum of their covalent radii but not across four-membered rings, and their means are over the atoms other than hydrogen. The mean bond length averages each kind of bond's median, and leaves out bonds to hydrogen. The formation energy is from the elements' crystals and molecules, whose runs had their own cutoff and k-meshes, with no correction. The electrons' responses are plain r²SCAN's. The spectrum is of independent electrons on a finer mesh, with the empty bands raised by HSE06's shift. The index is at 633 nm, from ε∞ in a finite field, with that spectrum's dispersion. A defect's absorption can pull a cell's index below √ε∞.", "check_against_measurements": {"summary": "Against measurements on deposited films, at their measured densities, this method's mean error, and its root-mean-square error in a change, were: Young's modulus 15% high and 31% (9 cases, and 4 with no value); index 31% high and 76% (10 cases, and 7 with no value); dielectric constant κ 4% low and 23% (13 cases, and 1 with no value). Over amorphous materials of all sorts, they were 1% high and 2% for 50 bond lengths, and 1% high and 13% for 53 coordination numbers. The index did no better than predicting no change. No formation energy or thermal conductivity was compared.", "properties": {"Young's modulus": {"bar": "missed, with an error in a change of 31%, against a bar of 22% and 143% for predicting no change", "least_change_taken_as_resolved": "37%"}, "dielectric constant κ": {"bar": "missed, with an error in a change of 23%, against a bar of 15% and 40% for predicting no change", "least_change_taken_as_resolved": "27%"}, "mean bond length": {"bar": "missed, with an error in a change of 2.7% among films, against a bar of 2% and 22% for predicting no change", "least_change_taken_as_resolved": "4%"}, "mean coordination number": {"bar": "missed, with an error in a change of 13% (15% among films), against a bar of 10% and 69% for predicting no change", "least_change_taken_as_resolved": "17%"}}, "failed": {"refractive index": "an error in a change of 76%, against a bar of 3.5% and 18% for predicting no change"}}, "atoms_in_the_cell": {"B": 46, "C": 14, "Si": 40}, "density_g_per_cm3": 2.492, "youngs_modulus_gpa": 178.128, "mean_coordination": 4.5, "mean_bond_length_angstrom": 1.95, "formation_energy_ev_per_atom": 0.319, "pressure_gpa": -0.714, "bulk_modulus_gpa": 126.979, "shear_modulus_gpa": 70.34, "hse06_gap_between_levels_at_gamma_ev": 0.401, "failures": ["It gave no response to a field. The electrons didn't reach self-consistency."], "structure_from_the_learned_potential": {"cubic_cell_side_angstrom": 10.603, "positions_angstrom": {"B": [[1.813, 7.993, 9.154], [9.66, 6.631, 5.889], [2.684, 8.321, 7.632], [4.618, 8.385, 9.819], [1.255, 0.589, 10.379], [0.453, 9.853, 0.565], [3.011, 10.088, 7.453], [5.983, 3.437, 5.461], [3.572, 9.703, 0.17], [3.886, 9.372, 4.482], [7.372, 4.221, 4.7], [7.616, 9.933, 4.076], [0.18, 8.769, 4.814], [8.072, 8.931, 5.422], [9.789, 4.275, 7.139], [5.043, 3.695, 1.099], [5.884, 4.281, 8.902], [4.939, 0.365, 9.199], [8.722, 5.544, 6.873], [2.333, 0.264, 9.043], [6.502, 8.726, 2.027], [4.408, 8.466, 7.934], [10.474, 0.062, 6.429], [10.382, 5.897, 7.325], [4.265, 3.636, 8.91], [3.432, 7.33, 8.952], [8.835, 4.729, 5.382], [6.392, 0.896, 0.929], [2.101, 2.855, 6.244], [3.19, 8.427, 3.133], [4.568, 2.845, 4.533], [3.723, 3.215, 10.587], [1.53, 9.466, 8.269], [1.916, 9.539, 10.094], [7.414, 0.83, 9.976], [6.416, 4.295, 10.574], [9.487, 7.627, 10.127], [3.953, 0.402, 1.118], [3.344, 1.918, 5.441], [5.121, 1.778, 5.838], [3.79, 7.646, 4.635], [2.993, 8.168, 10.456], [2.946, 3.522, 4.824], [5.058, 6.598, 4.759], [0.824, 6.128, 5.928], [5.425, 2.925, 10.131]], "C": [[7.797, 9.132, 2.706], [0.106, 10.057, 7.847], [3.646, 0.663, 8.361], [5.216, 0.701, 1.956], [5.92, 1.357, 10.022], [9.37, 8.06, 5.199], [5.264, 9.461, 8.852], [0.173, 9.926, 2.14], [0.754, 10.209, 5.198], [9.434, 1.239, 6.188], [9.74, 9.094, 0.023], [6.798, 9.014, 6.334], [8.003, 0.855, 0.856], [7.958, 0.143, 8.686]], "Si": [[1.093, 8.449, 2.967], [0.322, 6.734, 9.032], [6.063, 7.67, 0.399], [9.6, 3.161, 8.8], [2.483, 1.764, 0.781], [5.645, 7.49, 6.538], [3.038, 4.856, 1.338], [8.482, 7.527, 3.488], [7.606, 2.764, 3.418], [2.286, 7.425, 5.885], [2.32, 4.834, 6.543], [8.941, 9.904, 1.481], [5.802, 10.334, 5.255], [1.834, 4.087, 3.291], [8.959, 2.417, 1.526], [8.416, 4.106, 0.064], [8.228, 1.614, 7.6], [0.11, 2.684, 6.413], [9.354, 9.618, 8.948], [4.538, 4.824, 5.395], [0.38, 1.198, 8.728], [7.693, 7.37, 9.369], [6.688, 5.926, 3.748], [9.954, 5.797, 0.426], [5.392, 2.446, 2.703], [10.58, 5.165, 4.356], [6.935, 9.313, 8.146], [2.66, 10.579, 5.478], [3.691, 2.265, 7.539], [3.48, 7.216, 1.563], [6.937, 5.823, 7.839], [0.712, 2.376, 2.233], [8.687, 0.993, 4.466], [0.226, 0.508, 3.556], [5.026, 9.716, 2.896], [3.112, 5.29, 8.743], [6.293, 2.959, 7.333], [5.802, 5.613, 1.511], [1.265, 4.553, 10.162], [10.384, 6.581, 2.514]]}}, "structure_relaxed_by_dft": {"cubic_cell_side_angstrom": 10.603, "positions_angstrom": {"B": [[1.794, 8.006, 9.175], [9.595, 6.6, 5.883], [2.634, 8.288, 7.657], [4.613, 8.344, 9.85], [1.289, 0.647, 10.333], [0.468, 9.92, 0.568], [3.019, 10.072, 7.462], [5.94, 3.42, 5.361], [3.576, 9.752, 0.0], [3.859, 9.353, 4.505], [7.381, 4.239, 4.706], [7.63, 9.951, 4.087], [0.364, 8.664, 4.958], [8.135, 8.935, 5.427], [9.854, 4.291, 6.984], [5.201, 3.659, 1.126], [5.851, 4.288, 8.876], [4.929, 0.391, 9.174], [8.659, 5.517, 6.861], [2.521, 0.183, 9.143], [6.534, 8.674, 2.022], [4.358, 8.488, 7.929], [10.491, 0.055, 6.421], [10.27, 5.958, 7.356], [4.219, 3.633, 8.986], [3.398, 7.315, 8.961], [8.851, 4.714, 5.363], [6.383, 0.892, 0.928], [2.147, 2.873, 6.183], [3.333, 8.329, 3.172], [4.556, 2.809, 4.462], [3.748, 3.299, 0.156], [1.537, 9.48, 8.292], [1.932, 9.531, 10.087], [7.416, 0.881, 9.961], [6.423, 4.301, 10.575], [9.435, 7.698, 10.097], [3.933, 0.379, 1.112], [3.365, 1.886, 5.428], [5.163, 1.793, 5.823], [3.784, 7.632, 4.834], [3.011, 8.143, 10.505], [2.928, 3.462, 4.709], [5.017, 6.527, 4.641], [0.733, 5.95, 6.045], [5.399, 2.926, 10.155]], "C": [[7.817, 9.159, 2.7], [0.124, 10.07, 7.842], [3.688, 0.699, 8.298], [5.218, 0.62, 1.939], [5.908, 1.367, 10.009], [9.439, 8.054, 5.252], [5.218, 9.468, 8.892], [0.262, 9.89, 2.15], [0.781, 10.223, 5.205], [9.468, 1.254, 6.206], [9.773, 9.162, 0.01], [6.799, 9.019, 6.295], [7.993, 0.886, 0.857], [7.932, 0.164, 8.678]], "Si": [[1.153, 8.397, 3.025], [0.287, 6.751, 9.044], [6.089, 7.586, 0.409], [9.709, 3.279, 8.865], [2.508, 1.767, 0.815], [5.521, 7.583, 6.458], [2.667, 4.789, 1.223], [8.494, 7.591, 3.507], [7.634, 2.733, 3.463], [2.091, 7.502, 5.898], [2.403, 4.835, 6.544], [8.986, 9.924, 1.495], [5.852, 10.357, 5.194], [1.698, 4.038, 3.285], [8.947, 2.444, 1.511], [8.402, 4.176, 0.062], [8.295, 1.669, 7.635], [0.218, 2.578, 6.56], [9.347, 9.623, 8.917], [4.463, 4.783, 5.325], [0.398, 1.223, 8.681], [7.657, 7.424, 9.3], [6.731, 5.969, 3.782], [9.872, 5.91, 0.453], [5.452, 2.388, 2.69], [10.55, 5.148, 4.345], [6.879, 9.357, 8.137], [2.643, 10.581, 5.502], [3.692, 2.32, 7.513], [3.443, 7.099, 1.57], [6.87, 5.823, 7.8], [0.702, 2.291, 2.217], [8.753, 0.994, 4.477], [0.254, 0.473, 3.564], [5.08, 9.639, 2.927], [3.127, 5.295, 8.76], [6.317, 2.992, 7.26], [5.748, 5.592, 1.591], [1.064, 4.627, 9.99], [10.382, 6.621, 2.546]]}}, "run_times": ["melt and quenches on learned NEPs in LAMMPS, and an anneal on PET-MAD-S 1.6, 6 runs (100 atoms): 2,712 to 5,836 s each on 4 vCPUs (AMD EPYC, Intel Xeon).", "r²SCAN+rVV10 relaxation in VASP, 6 runs (100 atoms): 272 to 1,242 s each on 16 vCPUs (AMD EPYC, Intel Xeon).", "r²SCAN response to a field in VASP, with no result, 3 runs: 44 to 2,544 s each on 16 vCPUs (AMD EPYC, Intel Xeon).", "r²SCAN+rVV10 elastic constants in VASP, 6 runs (100 atoms): 727 to 1,568 s each on 16 vCPUs (AMD EPYC, Intel Xeon).", "HSE06 levels in VASP, 4 runs (100 atoms): 65 to 171 s each on 16 vCPUs (AMD EPYC, Intel Xeon).", "r²SCAN optical spectrum in VASP, 4 runs (100 atoms): 261 to 359 s each on 16 vCPUs (AMD EPYC, Intel Xeon).", "r²SCAN response to a field in VASP (100 atoms): 1,464 s on 16 vCPUs (AMD EPYC).", "r²SCAN+rVV10 force constants in VASP (100 atoms): 391 s on 16 vCPUs (AMD EPYC)."]}